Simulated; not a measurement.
{"formula": "LiMo2O3(PO4)2", "space_group": "P2_1/m", "property": "Bader charges", "method": {"name": "r²SCAN+U (U = 2.7 eV on Mo), with Bader's analysis of the density", "program": "our DFT code", "known_error": "In our tests on over 100 crystals, our DFT code's and VASP's mean charges of an element differed by 0.01 e in the median, and by about 0.3 e at most, in perchlorates, where our DFT code's match a calculation with all the electrons."}, "notes": ["Sites are numbered by element in the order of the structure's list, and are given only where an element's atoms differ by 0.05 e or more.", "A Bader charge is not an oxidation state: in a salt it's usually smaller, and in an alloy it also counts how the atoms share the space.", "Our own script averages the atoms' charges, and gives any maximum of the density on a bond between two like atoms of a non-metal or metalloid to those atoms.", "The remaining notes are on the crystal's structure and ground state.", "The gap in r²SCAN+U may be too narrow, but a U on Mo or W can also open a gap in a crystal that is really a metal.", "r²SCAN+U can choose the wrong magnetic order, or give one to a crystal that really has none.", "A U can give moments to a compound with one d electron that really has none, as it does the metal SrVO₃, and VO₂, whose ions really pair."], "caution": "The crystal's structure or ground state is in some doubt; see the notes after the results.", "structure": {"cell": {"a": 7.777, "b": 12.71, "c": 8.53, "beta": 107.33}, "sites": [["Li", "2a", 0, 0, 0], ["Li", "2e", 0.3424, 0.25, 0.5368], ["Mo", "2e", 0.1837, 0.25, 0.1533], ["Mo", "2e", 0.7608, 0.25, 0.8107], ["Mo", "4f", 0.2283, 0.5019, 0.6545], ["P", "2e", 0.1776, 0.25, 0.7552], ["P", "2e", 0.6381, 0.25, 0.4014], ["P", "4f", 0.3147, 0.0087, 0.2644], ["O", "2c", 0, 0, 0.5], ["O", "2e", 0.1468, 0.25, 0.3398], ["O", "2e", 0.2597, 0.25, 0.9398], ["O", "2e", 0.4572, 0.25, 0.2682], ["O", "2e", 0.5942, 0.25, 0.8954], ["O", "2e", 0.5982, 0.25, 0.5697], ["O", "2e", 0.9582, 0.25, 0.0233], ["O", "2e", 0.9742, 0.25, 0.7069], ["O", "4f", 0.1624, 0.5152, 0.8243], ["O", "4f", 0.2059, 0.5906, 0.1918], ["O", "4f", 0.2058, 0.0949, 0.1433], ["O", "4f", 0.2478, 0.1562, 0.6744], ["O", "4f", 0.2507, 0.6532, 0.6097], ["O", "4f", 0.3159, 0.0334, 0.4371], ["O", "4f", 0.4965, 0.5026, 0.7562]], "relaxed_in": "r²SCAN+U (U = 2.7 eV on Mo)", "starting_structure": "a calculated one from the Materials Project"}, "values": {"mean_charges_e": {"Li": 0.92, "Mo": 2.84, "P": 3.9, "O": -1.31}, "charges_of_unlike_sites_e": {"Mo1": 2.95, "Mo2": 2.7, "Mo3": 2.85, "O1": -0.98, "O2": -0.86, "O3": -1.47, "O4": -1.49, "O5": -0.74, "O6": -1.51, "O7": -0.99, "O8": -1.5, "O9": -0.83, "O10": -1.49, "O11": -1.44, "O12": -1.47, "O13": -1.44, "O14": -1.52, "O15": -1.44}, "mean_basin_volumes_Å3": {"Li": 3.2, "Mo": 9.2, "P": 2.8, "O": 15.4}}, "ground_state": {"method": "r²SCAN+U", "program": "our DFT code", "energy_above_hull_meV_per_atom": 3, "magnetic_order": "ferrimagnetic", "kind_of_order_is_decided_in_this_method": false}, "notes_on_the_results": {"notes": ["The basins leave out 3% of the cell, where the density is under 0.001 electrons per bohr³.", "The remaining notes are on the crystal's structure and ground state.", "The magnetic order is undecided, since the lowest states are too close to rank with confidence.", "The gap depends on the order: in r²SCAN+U and on the same k-points, another state, with opposed spins and no net moment, has a gap that is 0.17 eV narrower."]}, "run_times": {"this_property": ["Our DFT code, r²SCAN+U single point with Bader charges (64 atoms, 60 k-points, spin-polarised): 5.3 min on 16 vCPUs (AMD EPYC)."]}}